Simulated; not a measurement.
{"formula": "Bi2GeSe4", "space_group": "R3m", "property": "electronic permittivity and Born charges", "method": {"name": "HSE06 perturbation theory, with the ions held, on the structure from r²SCAN+rVV10", "program": "dft", "known_error": "In our tests of HSE06 on 19 crystals without moments, the electronic permittivity was typically 2% from the measured one, and at worst 35% too low."}, "notes": ["The structure's stability wasn't tested in HSE06.", "The remaining notes are on the crystal's structure and ground state.", "Without spin–orbit coupling, the gap in r²SCAN+rVV10 of a compound of Pb, Bi or Po can be far wider than the real one, as it is in PbTe and Bi₂Te₃.", "With spin–orbit coupling a gap in r²SCAN+rVV10 is usually too narrow, so it needn't be nearer the real one than the gap without."], "caution": "Some of these results are doubtful; see the notes after them.", "values": {"electronic_permittivity": null, "refractive_index": null, "principal_refractive_indices": null, "birefringence": null, "reflectance_below_the_gap": null, "electronic_polarisability_Å3_per_formula_unit": null, "electronic_permittivity_tensor": null, "born_charges_e": null}, "structure": {"cell": {"a": 4.068, "c": 39.996}, "sites": [["Bi", "3a", 0, 0, 0], ["Bi", "3a", 0, 0, 0.4317], ["Ge", "3a", 0, 0, 0.5709], ["Se", "3a", 0, 0, 0.1378], ["Se", "3a", 0, 0, 0.2927], ["Se", "3a", 0, 0, 0.7147], ["Se", "3a", 0, 0, 0.8736]], "relaxed_in": "r²SCAN+rVV10", "starting_structure": "a calculated one, made by putting other elements into a structure from the Materials Project or the Crystallography Open Database and relaxing it with the learned potential PET-OMat"}, "ground_state": {"method": "r²SCAN+rVV10", "program": "dft", "energy_above_hull_meV_per_atom": 47, "magnetic_order": "none"}, "notes_on_the_results": {"notes": ["The numbers that follow are only as calculated, and are too unsure to count as results. The response to a field didn't converge with the k-points of our usual mesh, and no finer one was run.", "Electronic permittivity ε∞, with the ions held: 16.76 in the plane of a and b and 12.60 along c, with a mean of 15.37. Well below the gap and above the vibrations, the mean gives a refractive index of 3.921, and the birefringence is 0.543, with the lower index for a field along c.", "Born charges in e, as means over directions, with their range over an element's sites: Bi +5.24 to +5.87, Ge +2.77, Se −4.96 to −2.62.", "Where the gap without exact exchange is narrow or closed, as it is here, HSE06's electronic permittivity can be far off.", "Spin–orbit coupling closes the gap in r²SCAN+rVV10, so these values, which leave it out, may be far off.", "The remaining notes are on the crystal's structure and ground state.", "Another structure of this formula, one built by analogy with a form of PbBi₂Se₄, in space group R-3m, lies 20 meV per atom below the crystal."]}, "run_times": {"this_property": ["HSE06 single point (7 atoms, 49 k-points): 18 s on 16 vCPUs (AMD EPYC).", "HSE06 DFPT permittivity and Born charges with their ground state (7 atoms, 49 k-points): 19 min on 16 vCPUs (AMD EPYC).", "Together these used 5.2 vCPU-hours."]}}